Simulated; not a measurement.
{"formula": "TiRhIrGa", "space_group": "F-43m", "property": "relaxed structure and formation energy", "method": {"name": "r²SCAN", "program": "our DFT code", "known_error": "On alloys and other crystals with few anions or none in our tests, it missed measured formation enthalpies by 0.05 eV per atom and volumes by 1.5% on average. Its competing phases and elements may have used any of our builds. Put on one zero, their energies agreed within 0.13 meV per atom in nine of ten, but about one magnetic run in fifty ended in another state."}, "notes": ["A learned potential took the relaxation's first steps, and DFT finished it. No distortion of lower symmetry was looked for, except any that an order of spins or orbitals brings, so the crystal may be unstable against one.", "The values with spin–orbit coupling rest on a further run, with no atom moved and the spins started along c. All the others leave it out. In our tests on six compounds, our DFT code and VASP differed by 0.01 eV per atom on average in the coupling's effect on the formation energy.", "The hull is built from a list of measured and predicted phases of these elements, in the same method. Most of those were relaxed by a learned potential and then loosely by DFT, which in a few left the potential's cell as it was.", "In our tests the cohesive energies of 22 transition metals missed by 0.4 eV per atom on average, and a compound carries its elements' errors in proportion.", "The states at the Fermi level are averaged over about 0.1 eV.", "The formation energy is relative to ω-Ti (lower in r²SCAN than its usual form), fcc Rh, fcc Ir and α-Ga.", "The magnetic orders were compared without spin–orbit coupling, which is strong on Rh, and can change which is lowest.", "r²SCAN can give a metal moments that are too large, or that the real one lacks, and can choose the wrong order."], "values": {"formation_energy_eV_per_atom": -0.867, "energy_above_hull_meV_per_atom": 57, "cohesive_energy_eV_per_atom": 5.89, "band_gap_eV": 0.0, "states_at_fermi_level_per_eV_per_atom": 0.44, "unenhanced_sommerfeld_coefficient_mJ_per_K2_per_mol_of_atoms": 1.04, "density_g_per_cm3": 12.02, "volume_Å3_per_atom": 14.25, "magnetic_order": "ferromagnetic", "kind_of_order_is_decided_in_this_method": true, "net_moment_μB_per_formula_unit": 0.88, "formation_energy_with_spin_orbit_eV_per_atom": -0.855, "band_gap_with_spin_orbit_eV": 0.0, "states_at_fermi_level_with_spin_orbit_per_eV_per_atom": 0.46, "dimensions_of_bonding": 3, "is_polar": false, "nearest_neighbours_Å": {"Rh–Ga": 2.65, "Ti–Ir": 2.65}, "neighbours": {"Ti": "4 Ir at 2.65 Å, 4 Rh at 2.65 Å and 6 Ga at 3.05 Å", "Rh": "4 Ga at 2.65 Å, 4 Ti at 2.65 Å and 6 Ir at 3.05 Å", "Ir": "4 Ti at 2.65 Å, 4 Ga at 2.65 Å and 6 Rh at 3.05 Å", "Ga": "4 Rh at 2.65 Å, 4 Ir at 2.65 Å and 6 Ti at 3.05 Å"}, "lowest_mixture_of_other_formulas": [{"formula": "Ir2TiGa", "space_group": "I4/mmm", "share_of_atoms": 0.5, "formation_energy_eV_per_atom": -0.874, "structure_is_from": "OQMD"}, {"formula": "Rh2TiGa", "space_group": "I4/mmm", "share_of_atoms": 0.5, "formation_energy_eV_per_atom": -0.951, "structure_is_from": "OQMD"}], "energy_above_that_mixture_meV_per_atom": 46}, "structure": {"cell": {"a": 6.109}, "sites": [["Ti", "4a", 0, 0, 0], ["Rh", "4c", 0.25, 0.25, 0.25], ["Ir", "4d", 0.75, 0.75, 0.75], ["Ga", "4b", 0.5, 0.5, 0.5]], "relaxed_in": "r²SCAN", "before_relaxation": {"source": "a calculated one from the Alexandria database", "space_group": "F-43m", "cell": {"a": 6.155}, "sites": [["Ti", "4a", 0, 0, 0], ["Rh", "4c", 0.25, 0.25, 0.25], ["Ir", "4d", 0.75, 0.75, 0.75], ["Ga", "4b", 0.5, 0.5, 0.5]]}}, "notes_on_the_results": {"notes": ["The crystal lies 57 meV per atom above another structure of this formula, one from OQMD in space group I-4m2. That structure has a formation energy of −0.924 eV per atom and 14.2 Å³ per atom, and is listed with 4 atoms in its primitive cell. On its own mesh of k-points, that structure's gap is zero in r²SCAN."]}, "run_times": {"relaxation_and_ground_state": ["The learned potential PET-MAD, first guess at the structure, which DFT may not use (4 atoms): 13 s on 4 vCPUs (AMD EPYC).", "Our DFT code, r²SCAN single point, 10 runs: from 5 s (4 atoms, 8×8×8 k-mesh, light settings) to 33 s (16 atoms, 128 k-points, spin-polarised, light settings) on 4 vCPUs (AMD EPYC), summing to 2.5 min.", "Our DFT code, r²SCAN single point (8 atoms, 2,048 k-points, spin-polarised): 27 s on 16 vCPUs (AMD EPYC).", "Our DFT code, r²SCAN relaxation (4 atoms, 9×9×9 k-mesh, spin-polarised, 4 steps): 10 s on 4 vCPUs (AMD EPYC).", "Our DFT code, r²SCAN relaxation, 2 runs (4 atoms, spin-polarised, 4 steps): 6 s (15×15×15 k-mesh) and 9 s (16×16×16 k-mesh) on 16 vCPUs (AMD EPYC).", "Our DFT code, r²SCAN single point (8 atoms, 256 k-points, spin-polarised, light settings): 24 s on 4 vCPUs (AMD EPYC).", "Our DFT code, r²SCAN single point with band energies (4 atoms, 16×16×16 k-mesh, bands at 132 k-points, spin-polarised): 26 s on 4 vCPUs (AMD EPYC).", "Our DFT code, r²SCAN single point with density of states (4 atoms, 13×13×13 k-mesh, spin-polarised): 19 s on 4 vCPUs (AMD EPYC).", "Our DFT code, r²SCAN+SOC single point with density of states (4 atoms, 13×13×13 k-mesh): 24 s on 16 vCPUs (AMD EPYC).", "Together these used 34 vCPU-minutes."]}}